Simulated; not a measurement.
{"material": "amorphous La₂Hf₂O₇", "defect": "Ru in place of Hf", "method": "These results are calculated by density functional theory, in the hybrid HSE06 unless a key names another functional. The film is modelled by 6 periodic cells, with no surface, which were chosen from 8 for a low energy and a wide gap. First the learned potential PET-MAD-S 1.6 quenched them from the melt at about 80 K/ps, with springs to keep hot anions from pairing. r²SCAN then aged each by keeping whichever of over 100 local disturbances lowered it, and r²SCAN+rVV10 relaxed it to zero stress. Plain r²SCAN then relaxed its atoms once more. Each site is a random Hf atom of a cell. The film only relaxes about the defect, and isn't melted or annealed with it, so an impurity that was there during growth may be bonded otherwise. Our plane-wave PAW DFT code relaxed each charge at fixed volume and spin, first in r²SCAN (500 eV) from distorted starts and from the neighbouring charges' structures, and then in HSE06 (450 eV) from the best of those, at Γ. Spin–orbit coupling and zero-point motion are left out. Charged cells have Kumagai and Oba's correction, and vertical levels that of Gake et al., both in our own code, with the film's dielectric constants from perturbation theory in r²SCAN, at Γ in one to three of its cells.", "known_error": "In our tests, mostly on vacancies, H and main-group guests in oxides and nitrides, a site's thermodynamic level in HSE06 moved by 0.05 eV in VASP at the same structures (root mean square), by 0.2 in a cell four times as large, and by 0.2 with 60% more starts, which moved a mean of six sites by 0.1. Most hardly moved, and a few by 1 eV or more. Those starts moved HSE06's vertical levels by 0.4 eV, and formation energies in both HSE06 and r²SCAN by 0.2, apart from two sites in Si₃N₄. Where we compared them, HSE06's gaps of such cells lay from about 1.5 eV under measured ones (SiO₂ and AlN) to about 1 over (Nb₂O₅), so whether a level near an edge is in a real film's gap isn't settled.", "check_against_measurements": "In HSE06, eleven vertical levels in amorphous oxides were 0.9 eV from measured absorption, photoemission and detrapping energies (root mean square), which misses our bar of 0.6, though an absorption also has the attraction that these leave out. The error in a change was 1.2 eV, against 2.1 for predicting none. HSE06's thermodynamic levels in two silicate glasses failed against redox potentials in melts: under 80% of pairs were in order, and changes were worse than predicting none. A melt compensates each charge and these cells don't, and the errors follow the defect's charge, by about 1 eV for each unit.", "definitions": "A level is the Fermi level at which two relaxed charges are equal in energy, whatever barrier lies between them. A vertical level keeps the atoms of its first charge, and has no attraction between electron and hole. Each method's edges are its own highest filled and lowest empty levels of the same cell with nothing added. They can be tail states, and they and the film's own traps can lie on the miscoordinated atoms that a fast quench leaves. U is the level at which a charge gains an electron less that at which it loses one. It is given only at sites where every carrier is on or beside the defect, and the spin on the Ru changes in both steps with no bond between anions made or broken, so its mean needn't be the difference of the mean levels. A carrier counts as spread if under about half of it lies in a sphere of 15 atoms' volume. So small a cell can't hold a shallow, hydrogen-like state. A state with no unpaired electron is spin-restricted. Each method has its own state of each charge, which is the lowest that it found, except that one with a spread carrier has to be 0.7 eV lower to count, and one with a carrier trapped elsewhere 0.5 eV. Charges that weren't tried can be lower, as the film itself can trap further carriers. A bond is any contact within 0.45 Å of the covalent radii's sum that no third atom bridges at over 80°. Formation energies have the Fermi level at the method's own valence edge, and exchange atoms with hcp Ru and hcp Hf. They leave out what the glass itself gained, where undoing the defect shows a gain. If the Ru held all the change, its formal valence would be the charge plus 4. An atom's spin or share is that in its Voronoi cell.", "charges_tried": ["+2", "+1", "0", "−1", "−2"], "site": "6 of 6", "place_angstrom": [4.25, 6.59, 11.87], "bonds_of_the_Hf_that_was_there_in_r2scan": "O at 1.97, O at 2.02, O at 2.11, O at 2.11, O at 2.18, O at 2.24 Å", "the_host_cells_atoms_by_number_of_bonds_in_r2scan": {"Hf": {"5": 4, "6": 14, "7": 2}, "La": {"6": 4, "7": 9, "8": 5, "9": 2}, "O": {"2": 1, "3": 21, "4": 42, "5": 6}}, "structure_before_relaxing_made_from_the_r2scan_host": {"lattice_angstrom": [[11.973, 0.012, -0.016], [0.012, 11.508, 0.212], [-0.016, 0.212, 11.864]], "positions_angstrom": {"Hf1": [10.9, 8.78, 0.99], "Hf2": [3.92, 0.86, 1.84], "Hf3": [9.45, 5.46, 1.8], "Hf4": [9.27, 10.2, 3.89], "Hf5": [8.65, 1.18, 5.83], "Hf6": [7.17, 8.14, 1.82], "Hf7": [6.09, 4.37, 1.38], "Hf8": [9.15, 7.22, 5.05], "Hf9": [11.03, 8.84, 9.64], "Hf10": [0.16, 7.12, 3.67], "Hf11": [0.61, 10.91, 2.6], "Hf12": [4.72, 2.57, 11.09], "Hf13": [8.32, 10.14, 11.08], "Hf14": [2.32, 0.95, 8.49], "Hf15": [7.51, 0.7, 1.78], "Hf16": [5.43, 7.11, 8.13], "Hf17": [0.5, 5.85, 0.44], "Hf18": [10.63, 4.83, 9.7], "Hf19": [2.55, 6.43, 5.72], "La20": [7.87, 6.75, 10.68], "La21": [3.52, 3.91, 7.59], "La22": [8.17, 9.4, 7.57], "La23": [10.73, 2.1, 3.0], "La24": [4.81, 10.02, 10.86], "La25": [6.11, 0.85, 8.06], "La26": [2.03, 1.14, 5.18], "La27": [2.38, 4.13, 2.82], "La28": [5.77, 9.95, 4.69], "La29": [3.11, 8.36, 2.64], "La30": [7.88, 4.62, 7.47], "La31": [3.19, 9.53, 7.08], "La32": [0.95, 2.59, 11.42], "La33": [10.92, 1.36, 8.3], "La34": [1.48, 6.65, 9.14], "La35": [11.65, 9.63, 6.37], "La36": [8.36, 2.73, 11.12], "La37": [5.54, 2.18, 4.71], "La38": [11.76, 4.17, 5.85], "La39": [5.72, 6.07, 4.36], "O40": [1.28, 5.56, 4.44], "O41": [7.33, 2.75, 6.08], "O42": [3.36, 7.13, 7.6], "O43": [3.71, 10.76, 5.29], "O44": [0.57, 4.78, 10.4], "O45": [0.65, 4.05, 1.26], "O46": [6.18, 4.0, 3.33], "O47": [9.81, 8.0, 6.74], "O48": [10.39, 4.13, 7.82], "O49": [10.37, 5.54, 11.78], "O50": [1.6, 6.52, 2.13], "O51": [5.59, 8.24, 2.98], "O52": [10.62, 2.73, 10.26], "O53": [3.95, 7.62, 4.88], "O54": [0.37, 1.1, 1.44], "O55": [0.27, 11.3, 4.45], "O56": [4.21, 1.91, 6.73], "O57": [7.97, 4.56, 0.73], "O58": [7.68, 6.02, 5.65], "O59": [5.67, 0.47, 2.84], "O60": [3.89, 11.07, 8.88], "O61": [7.95, 8.91, 4.85], "O62": [5.5, 5.18, 7.59], "O63": [4.57, 0.56, 11.78], "O64": [6.98, 10.54, 9.57], "O65": [6.76, 0.09, 5.89], "O66": [8.96, 8.67, 9.75], "O67": [10.04, 4.19, 3.05], "O68": [8.24, 6.74, 2.93], "O69": [0.88, 0.83, 9.75], "O70": [9.0, 8.17, 0.66], "O71": [8.63, 1.03, 7.84], "O72": [10.56, 8.61, 4.11], "O73": [3.9, 8.3, 0.52], "O74": [3.51, 2.04, 3.46], "O75": [5.0, 4.6, 11.41], "O76": [1.57, 5.28, 7.17], "O77": [6.25, 2.41, 9.78], "O78": [0.03, 8.04, 11.41], "O79": [7.87, 0.39, 11.73], "O80": [1.45, 2.37, 7.29], "O81": [3.27, 2.47, 9.64], "O82": [7.38, 6.99, 8.41], "O83": [0.79, 8.71, 8.48], "O84": [0.81, 2.84, 4.17], "O85": [2.38, 6.3, 11.37], "O86": [0.66, 8.92, 2.25], "O87": [4.34, 5.53, 1.93], "O88": [7.73, 10.12, 2.48], "O89": [8.55, 4.74, 9.77], "O90": [3.21, 2.45, 0.76], "O91": [10.98, 6.78, 9.23], "O92": [10.46, 10.18, 11.24], "O93": [8.55, 0.73, 3.67], "O94": [9.59, 10.79, 5.82], "O95": [1.53, 11.2, 7.26], "O96": [5.04, 7.38, 10.07], "O97": [10.53, 10.5, 2.21], "O98": [6.37, 6.52, 0.77], "O99": [2.69, 10.86, 2.4], "O100": [8.95, 1.99, 1.43], "O101": [11.03, 6.82, 1.89], "O102": [10.78, 6.1, 4.76], "O103": [10.59, 10.38, 8.38], "O104": [6.18, 2.34, 0.9], "O105": [5.63, 8.85, 7.11], "O106": [10.41, 2.08, 5.74], "O107": [6.72, 9.26, 11.9], "O108": [1.3, 8.08, 5.16], "O109": [3.8, 4.85, 5.26], "Ru110": [4.25, 6.59, 11.87]}}, "gap_in_hse06_ev": 5.37, "gap_in_r2scan_ev": 4.3, "levels": [{"charges": "+2/+1", "above_valence_edge_in_hse06_ev": 0.43, "below_conduction_edge_in_hse06_ev": 4.94, "above_valence_edge_in_r2scan_ev": 0.03}, {"charges": "+1/0", "above_valence_edge_in_hse06_ev": 1.92, "below_conduction_edge_in_hse06_ev": 3.44, "above_valence_edge_in_r2scan_ev": 1.46}, {"charges": "0/−1", "above_valence_edge_in_hse06_ev": 2.84, "below_conduction_edge_in_hse06_ev": 2.52, "above_valence_edge_in_r2scan_ev": 2.27}, {"charges": "−1/−2", "above_valence_edge_in_hse06_ev": 3.45, "below_conduction_edge_in_hse06_ev": 1.91, "above_valence_edge_in_r2scan_ev": 2.77}], "vertical_levels": [{"from_charge": "+2", "to_charge": "+1", "above_valence_edge_in_hse06_ev": 1.56, "below_conduction_edge_in_hse06_ev": 3.81}, {"from_charge": "+1", "to_charge": "0", "above_valence_edge_in_hse06_ev": 2.93, "below_conduction_edge_in_hse06_ev": 2.44}, {"from_charge": "0", "to_charge": "+1", "above_valence_edge_in_hse06_ev": 0.92, "below_conduction_edge_in_hse06_ev": 4.45}, {"from_charge": "0", "to_charge": "−1", "above_valence_edge_in_hse06_ev": 3.87, "below_conduction_edge_in_hse06_ev": 1.5}, {"from_charge": "−1", "to_charge": "0", "above_valence_edge_in_hse06_ev": 1.82, "below_conduction_edge_in_hse06_ev": 3.55}, {"from_charge": "−1", "to_charge": "−2", "above_valence_edge_in_hse06_ev": 4.46, "below_conduction_edge_in_hse06_ev": 0.9}, {"from_charge": "−2", "to_charge": "−1", "above_valence_edge_in_hse06_ev": 2.46, "below_conduction_edge_in_hse06_ev": 2.91}], "u_by_charge_in_hse06_ev": {"+1": 1.5, "0": 0.92, "−1": 0.61}, "states_in_hse06": [{"charge": "+2", "unpaired_electrons": 2, "carriers": "on or beside the defect", "lowest_of_the_charges_tried_at_fermi_levels": "below 0.43 eV", "formation_energy_in_r2scan_ev": 6.69, "correction_included_in_hse06_ev": 0.15, "bonds_of_the_added_Ru": "O at 1.74, O at 1.81, O at 1.88, O at 1.91, O at 2.06, O at 2.15 Å", "atoms_with_most_spin": [{"atom": "Ru110", "spin": 1.31}, {"atom": "O73", "spin": 0.22, "from_the_added_atom_angstrom": 1.9, "bonds": "Ru at 1.88, La at 2.34, La at 2.40 Å"}, {"atom": "O85", "spin": 0.21, "from_the_added_atom_angstrom": 1.7, "bonds": "Ru at 1.74, La at 2.51, Hf at 2.66 Å"}], "other_minima": [{"uncorrected_energy_over_this_in_hse06_ev": -0.26, "unpaired_electrons": 4, "carriers": "some trapped elsewhere in the film"}, {"uncorrected_energy_over_this_in_hse06_ev": 0.35, "unpaired_electrons": 0}], "unpaired_electrons_tried_in_either_method": [0, 2, 4], "starts": {"HSE06": 3, "r²SCAN": 17}, "largest_force_ev_per_angstrom": 0.01, "relaxed_positions_of_atoms_that_moved_over_0.15_angstrom": {"Hf17": [0.34, 5.8, 0.47], "La29": [3.14, 8.21, 2.53], "La39": [5.74, 6.08, 4.57], "O44": [0.58, 4.89, 10.51], "O46": [5.87, 4.18, 3.25], "O62": [5.52, 5.26, 7.36], "O73": [3.89, 8.15, 0.31], "O85": [2.7, 6.26, 11.18], "O87": [4.19, 5.8, 1.61], "O96": [5.13, 7.24, 10.17]}}, {"charge": "+1", "unpaired_electrons": 3, "carriers": "on or beside the defect", "lowest_of_the_charges_tried_at_fermi_levels": "above 0.43 eV and below 1.92 eV", "formation_energy_in_r2scan_ev": 6.72, "correction_included_in_hse06_ev": -0.01, "bonds_of_the_added_Ru": "O at 1.84, O at 1.88, O at 1.91, O at 2.02, O at 2.08, O at 2.08 Å", "atoms_with_most_spin": [{"atom": "Ru110", "spin": 2.03}, {"atom": "O85", "spin": 0.32, "from_the_added_atom_angstrom": 1.8, "bonds": "Ru at 1.84, Hf at 2.31, La at 2.50 Å"}, {"atom": "O73", "spin": 0.18, "from_the_added_atom_angstrom": 1.9, "bonds": "Ru at 1.88, La at 2.30, La at 2.39 Å"}, {"atom": "O87", "spin": 0.18, "from_the_added_atom_angstrom": 1.9, "bonds": "Ru at 1.91, Hf at 2.25, La at 2.67, La at 2.91, La at 3.16 Å"}], "unpaired_electrons_tried_in_either_method": [1, 3], "starts": {"HSE06": 1, "r²SCAN": 10}, "largest_force_ev_per_angstrom": 0.013, "relaxed_positions_of_atoms_that_moved_over_0.15_angstrom": {"La29": [3.12, 8.22, 2.56], "O46": [5.97, 4.12, 3.27], "O73": [3.93, 8.16, 0.42], "O85": [2.54, 6.28, 11.38], "O87": [4.2, 5.65, 1.74]}}, {"charge": "0", "unpaired_electrons": 2, "carriers": "on or beside the defect", "lowest_of_the_charges_tried_at_fermi_levels": "above 1.92 eV and below 2.84 eV", "formation_energy_in_r2scan_ev": 8.18, "bonds_of_the_added_Ru": "O at 1.85, O at 1.99, O at 2.05, O at 2.06, O at 2.08, O at 2.11 Å", "atoms_with_most_spin": [{"atom": "Ru110", "spin": 1.47}, {"atom": "O85", "spin": 0.3, "from_the_added_atom_angstrom": 1.9, "bonds": "Ru at 1.85, Hf at 2.28, La at 2.48 Å"}], "other_minima": [{"uncorrected_energy_over_this_in_hse06_ev": 0.93, "unpaired_electrons": 4}], "unpaired_electrons_tried_in_either_method": [0, 2, 4], "starts": {"HSE06": 2, "r²SCAN": 12}, "largest_force_ev_per_angstrom": 0.013, "relaxed_positions_of_atoms_that_moved_over_0.15_angstrom": {"La29": [3.15, 8.13, 2.45], "O46": [6.04, 4.05, 3.3], "O73": [3.91, 8.28, 0.37], "O85": [2.53, 6.28, 11.42]}}, {"charge": "−1", "unpaired_electrons": 1, "carriers": "on or beside the defect", "lowest_of_the_charges_tried_at_fermi_levels": "above 2.84 eV and below 3.45 eV", "formation_energy_in_r2scan_ev": 10.45, "correction_included_in_hse06_ev": 0.17, "bonds_of_the_added_Ru": "O at 2.00, O at 2.01, O at 2.08, O at 2.12, O at 2.14, O at 2.19 Å", "atoms_with_most_spin": [{"atom": "Ru110", "spin": 0.81}], "other_minima": [{"uncorrected_energy_over_this_in_hse06_ev": 0.38, "unpaired_electrons": 3}], "unpaired_electrons_tried_in_either_method": [1, 3, 5], "starts": {"HSE06": 2, "r²SCAN": 13}, "largest_force_ev_per_angstrom": 0.034, "relaxed_positions_of_atoms_that_moved_over_0.15_angstrom": {"La29": [3.16, 8.1, 2.42], "O73": [3.91, 8.31, 0.36]}}, {"charge": "−2", "unpaired_electrons": 0, "carriers": "on or beside the defect", "lowest_of_the_charges_tried_at_fermi_levels": "above 3.45 eV", "formation_energy_in_r2scan_ev": 13.22, "correction_included_in_hse06_ev": 0.49, "bonds_of_the_added_Ru": "O at 2.09, O at 2.12, O at 2.14, O at 2.17, O at 2.17, O at 2.23 Å", "other_minima": [{"uncorrected_energy_over_this_in_hse06_ev": 0.42, "unpaired_electrons": 2}], "unpaired_electrons_tried_in_either_method": [0, 2, 4], "starts": {"HSE06": 2, "r²SCAN": 12}, "largest_force_ev_per_angstrom": 0.03, "relaxed_positions_of_atoms_that_moved_over_0.15_angstrom": {"Hf7": [5.94, 4.51, 1.3], "La20": [7.63, 6.8, 10.64], "La29": [3.2, 7.99, 2.28], "O50": [1.49, 6.36, 2.18], "O73": [3.83, 8.39, 0.26], "O87": [4.23, 5.61, 2.05], "O96": [5.15, 7.44, 9.99]}}]}